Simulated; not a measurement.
{"material": "amorphous SiO₂/largely crystalline HfO₂ with an oxide layer of 75% Te and 25% Zr", "family": "dipole layers between amorphous silica and largely crystalline hafnia", "design": {"dopant": "Te", "codopant": "Zr", "share": 25}, "added_cations_1e14_per_cm2": {"Te": 5.44, "Zr": 1.81}, "method": "Learned potentials made this structure. NEP89 quenched the two films, and PET-MAD relaxed them, and then, with every mass set to 25 u, melted the middle of the stack at 5000 K, held it at 3200 K for 4.5 ps, cooled it to 1400 K in 9 ps and then to 100 K, and relaxed it. r²SCAN at 500 eV (PAW, Γ point, dipole correction) then relaxed it for up to 12 steps, towards 0.12 eV/Å. Atoms tagged 0 stayed where the potentials put them, and those tagged 2 moved as one body. The undoped stacks' and crystalline oxides' values were calculated beforehand in the DFT code, with the same PAW files. A threshold shift is the vacuum step of a blank, which is the same stack with a layer of HfO₂, less this stack's.", "check_against_measurements": "This method missed its check: for six elements, differences between mean shifts were 0.32 V off, where 0.25 was allowed and predicting no change gives 0.44. That supports a large change's direction, and not its size. The other quantities are unchecked. No measured shift was compared for Te. No measured shift was compared for Zr.", "limits": "There is no silicon channel, gate metal or fixed charge, and the layer was put at the interface by hand. The potentials have no explicit long-range electrostatics. PET-MAD's energies favour large dipoles more than r²SCAN's do, so it probably exaggerates differences between layers. The slab's free faces can set its gap. The melt's height is fixed by an assumed volume for each oxide, which the added thickness mostly repeats.", "note": "This is one small glass. Its step scatters from glass to glass by 0.6 to 1.2 V, depending on the layer, so only the mean of many is a prediction. A state's shares are as the DFT code divides it among the atoms, and another division would give other shares.", "zero_of_the_shifts": "The blank only adds HfO₂ to HfO₂, which should shift nothing, yet its vacuum step lies 0.26 ± 0.05 V from that of the stack with no layer, for an unknown cause. So the zero of these shifts is unsure by about that much, and those from the blank were mostly more negative than the measured ones.", "threshold_shift_of_all_cells_V": {"mean": -0.697, "standard_error": 0.067, "cells": 126, "mean_from_the_stack_with_no_layer": -0.439}, "r2SCAN": {"vacuum_step_hafnia_less_silica_eV": -1.495, "slab_gap_eV": 3.025, "highest_filled_state_shares": {"Si": 0.0, "O": 0.74, "Hf": 0.05, "Te": 0.21, "Zr": 0.0}, "lowest_empty_state_shares": {"Si": 0.01, "O": 0.45, "Hf": 0.06, "Te": 0.47, "Zr": 0.02}, "threshold_shift_V": -0.346, "largest_force_left_eV_per_angstrom": 0.2, "dopants": {"Te": {"effective_coordination_number": 3.47, "oxygen_bond_angstrom": 1.95, "share_of_its_oxygens_on_Si": 0.2, "share_of_its_oxygens_on_Hf": 0.7}, "Zr": {"effective_coordination_number": 4.89, "oxygen_bond_angstrom": 2.046, "share_of_its_oxygens_on_Si": 0.3, "share_of_its_oxygens_on_Hf": 0.7}}, "Si_O_Si_bridges": 41, "oxygens_on_one_Si": 14, "O_O_bonds": 0}, "structure_from_the_learned_potentials": {"cell_angstrom": [10.5, 10.5, 30.0], "elements": "Si O O O O Si Si O O O Si O Si O O Si Si O Si Si O O O O O O O Si O O Si O O O O O O O Si O Si Si O O Si O Si O O O O Si O O O O Si O O O Si O O Si O O Si O O Si Si Si O O O O Hf O O Hf Hf O O O O O Hf O O O O O Hf O O O Hf O O O O O O Hf O O Hf Hf Hf O O O O O Hf O O Hf Hf Hf O O Hf O O Hf O O O O Hf Hf O O Hf O Hf O Hf Hf O Hf Hf O O O O O O O O O Te Zr O Te O Te O Te O O O O Zr Te Te O", "tags": "111110100100100011010101010011010011110010011010100100100001111001011011112111211211121112121122212211112122121221111112222221212122112222122222111111111111111111111111", "positions_angstrom": [[8.803, 2.711, 15.574], [0.95, 1.082, 12.224], [9.245, 8.891, 14.022], [0.555, 9.009, 11.912], [7.112, 4.391, 12.52], [1.683, 9.349, 6.012], [9.439, 6.191, 9.693], [3.358, 4.165, 8.608], [4.925, 0.256, 5.77], [6.676, 8.521, 12.565], [9.61, 0.079, 6.196], [5.833, 0.377, 8.236], [3.906, 1.017, 11.372], [0.012, 7.313, 8.888], [5.95, 8.423, 5.44], [5.747, 9.278, 8.506], [8.348, 3.291, 9.819], [4.552, 4.55, 11.663], [7.364, 8.308, 6.284], [1.912, 1.594, 13.435], [2.105, 6.207, 7.856], [2.457, 5.367, 13.294], [8.967, 1.576, 6.018], [9.546, 4.137, 15.632], [4.511, 8.769, 7.561], [5.414, 8.683, 9.983], [7.072, 8.589, 7.868], [4.584, 9.181, 5.967], [8.632, 2.636, 11.292], [2.996, 10.148, 11.405], [1.116, 0.447, 8.317], [3.387, 1.815, 12.727], [8.209, 4.13, 6.709], [3.106, 8.949, 5.289], [6.215, 6.321, 10.845], [3.898, 7.087, 11.79], [6.8, 3.897, 9.986], [5.444, 0.52, 11.593], [8.014, 2.541, 6.94], [8.266, 6.064, 8.609], [6.035, 10.005, 15.258], [0.682, 6.831, 7.484], [0.907, 7.991, 6.406], [9.804, 4.476, 12.922], [6.629, 10.195, 12.37], [1.533, 2.036, 8.302], [8.536, 3.506, 12.692], [8.243, 2.182, 8.512], [2.106, 5.345, 10.68], [2.145, 10.183, 7.324], [6.48, 2.259, 6.533], [1.371, 10.26, 11.345], [10.131, 0.107, 7.754], [10.202, 5.732, 6.828], [1.439, 2.865, 14.262], [7.892, 6.78, 6.115], [8.597, 5.654, 7.059], [3.987, 2.076, 7.342], [8.492, 9.428, 5.877], [9.553, 4.492, 9.803], [3.221, 5.554, 11.907], [4.017, 6.464, 9.354], [9.107, 6.923, 11.072], [5.31, 1.259, 6.974], [0.48, 10.253, 5.318], [3.598, 1.863, 9.992], [3.064, 2.584, 8.54], [1.015, 10.431, 9.808], [8.037, 10.29, 11.578], [2.675, 5.5, 9.175], [4.902, 7.209, 10.459], [6.156, 4.736, 11.234], [0.874, 2.852, 20.621], [9.853, 1.565, 16.124], [1.958, 9.291, 22.897], [7.136, 7.849, 19.989], [5.36, 6.784, 20.589], [6.625, 0.198, 13.919], [8.956, 9.291, 22.896], [0.518, 4.832, 14.479], [9.0, 7.867, 15.681], [3.708, 8.964, 24.71], [0.585, 3.442, 17.648], [5.157, 8.67, 14.794], [5.424, 5.384, 19.146], [1.953, 1.318, 22.696], [0.1, 4.176, 19.397], [0.16, 5.53, 21.058], [0.781, 0.57, 18.324], [5.457, 4.039, 22.896], [1.96, 0.291, 14.526], [8.958, 4.043, 22.899], [1.946, 6.81, 20.515], [1.944, 8.159, 18.636], [3.706, 1.272, 24.65], [0.206, 6.524, 24.66], [3.708, 10.404, 23.179], [7.18, 9.468, 16.311], [7.207, 6.523, 24.655], [1.958, 4.042, 22.894], [0.04, 0.16, 21.043], [7.158, 0.093, 21.07], [0.013, 7.931, 20.162], [3.748, 4.073, 19.355], [0.21, 3.713, 24.709], [3.703, 2.675, 20.872], [5.457, 7.818, 24.286], [0.206, 10.406, 23.18], [5.52, 1.313, 20.591], [7.206, 3.713, 24.711], [5.56, 2.898, 19.063], [0.206, 8.966, 24.709], [8.955, 1.319, 22.699], [3.689, 7.778, 20.513], [5.687, 2.014, 17.183], [2.007, 5.286, 19.148], [8.894, 8.117, 17.751], [8.866, 1.175, 20.592], [8.889, 6.787, 20.583], [8.956, 7.819, 24.286], [8.958, 6.57, 22.702], [3.708, 6.522, 24.658], [5.456, 2.567, 24.285], [5.454, 1.318, 22.699], [0.206, 1.272, 24.652], [10.459, 9.232, 18.551], [7.205, 8.964, 24.71], [7.124, 2.65, 21.03], [5.455, 6.566, 22.702], [8.368, 2.522, 13.992], [8.957, 2.567, 24.285], [1.956, 7.82, 24.29], [3.955, 0.113, 21.044], [8.974, 2.847, 19.38], [0.207, 5.158, 23.187], [5.458, 9.289, 22.894], [3.708, 5.156, 23.184], [7.208, 1.271, 24.656], [7.089, 9.25, 18.405], [7.208, 5.154, 23.184], [1.956, 6.57, 22.705], [1.957, 2.567, 24.282], [7.208, 10.405, 23.182], [3.707, 3.713, 24.71], [2.946, 8.964, 16.236], [6.079, 0.516, 18.62], [8.755, 10.286, 19.02], [4.659, 6.162, 15.413], [8.876, 5.401, 19.146], [3.706, 5.332, 21.056], [2.798, 2.297, 18.593], [10.492, 6.694, 15.128], [3.797, 4.456, 15.166], [7.251, 4.04, 19.661], [7.383, 6.9, 14.971], [1.172, 1.833, 16.946], [7.413, 2.608, 16.489], [2.189, 1.414, 20.453], [5.08, 0.6, 15.953], [3.468, 7.616, 17.548], [0.251, 9.173, 16.324], [2.18, 4.984, 15.9], [4.428, 3.646, 16.849], [7.197, 5.471, 21.113], [9.085, 8.661, 12.088], [1.51, 8.964, 14.92], [5.85, 7.116, 13.917], [5.069, 8.403, 18.123]]}, "structure_after_r2SCAN": {"cell_angstrom": [10.5, 10.5, 30.0], "elements": "Si O O O O Si Si O O O Si O Si O O Si Si O Si Si O O O O O O O Si O O Si O O O O O O O Si O Si Si O O Si O Si O O O O Si O O O O Si O O O Si O O Si O O Si O O Si Si Si O O O O Hf O O Hf Hf O O O O O Hf O O O O O Hf O O O Hf O O O O O O Hf O O Hf Hf Hf O O O O O Hf O O Hf Hf Hf O O Hf O O Hf O O O O Hf Hf O O Hf O Hf O Hf Hf O Hf Hf O O O O O O O O O Te Zr O Te O Te O Te O O O O Zr Te Te O", "tags": "111110100100100011010101010011010011110010011010100100100001111001011011112111211211121112121122212211112122121221111112222221212122112222122222111111111111111111111111", "positions_angstrom": [[8.811, 2.759, 15.486], [1.018, 1.127, 12.114], [9.256, 8.866, 13.961], [0.651, 9.013, 11.937], [7.179, 4.455, 12.461], [1.683, 9.349, 6.012], [9.452, 6.185, 9.681], [3.358, 4.165, 8.608], [4.925, 0.256, 5.77], [6.773, 8.523, 12.453], [9.61, 0.079, 6.196], [5.833, 0.377, 8.236], [3.973, 1.02, 11.332], [0.012, 7.313, 8.888], [5.95, 8.423, 5.44], [5.747, 9.278, 8.506], [8.378, 3.292, 9.793], [4.604, 4.559, 11.63], [7.364, 8.308, 6.284], [1.966, 1.616, 13.338], [2.105, 6.207, 7.856], [2.525, 5.354, 13.25], [8.967, 1.576, 6.018], [9.563, 4.176, 15.595], [4.511, 8.769, 7.561], [5.412, 8.696, 9.978], [7.072, 8.589, 7.868], [4.584, 9.181, 5.967], [8.678, 2.657, 11.265], [3.064, 10.153, 11.375], [1.116, 0.447, 8.317], [3.456, 1.84, 12.674], [8.209, 4.13, 6.709], [3.106, 8.949, 5.289], [6.246, 6.327, 10.762], [3.951, 7.086, 11.776], [6.832, 3.894, 9.951], [5.515, 0.53, 11.527], [8.014, 2.541, 6.94], [8.266, 6.064, 8.609], [6.191, 9.984, 15.134], [0.682, 6.831, 7.484], [0.907, 7.991, 6.406], [9.87, 4.508, 12.888], [6.726, 10.19, 12.256], [1.533, 2.036, 8.302], [8.59, 3.561, 12.635], [8.243, 2.182, 8.512], [2.122, 5.358, 10.681], [2.145, 10.183, 7.324], [6.48, 2.259, 6.533], [1.436, 10.254, 11.316], [10.131, 0.107, 7.754], [10.202, 5.732, 6.828], [1.482, 2.87, 14.206], [7.892, 6.78, 6.115], [8.597, 5.654, 7.059], [3.987, 2.076, 7.342], [8.492, 9.428, 5.877], [9.585, 4.488, 9.758], [3.277, 5.563, 11.862], [4.018, 6.471, 9.34], [9.145, 6.894, 11.072], [5.31, 1.259, 6.974], [0.48, 10.253, 5.318], [3.628, 1.865, 9.966], [3.064, 2.584, 8.54], [1.053, 10.367, 9.78], [8.129, 10.294, 11.451], [2.675, 5.5, 9.175], [4.922, 7.212, 10.432], [6.202, 4.757, 11.183], [0.858, 2.716, 20.239], [9.856, 1.582, 15.972], [2.1, 9.254, 22.54], [7.223, 7.871, 19.819], [5.545, 6.698, 20.256], [6.782, 0.189, 13.803], [9.099, 9.254, 22.539], [0.543, 4.891, 14.474], [9.103, 7.956, 15.691], [3.851, 8.928, 24.353], [0.848, 3.428, 17.32], [5.323, 8.642, 14.708], [5.604, 5.412, 18.757], [2.096, 1.282, 22.339], [0.218, 4.153, 19.026], [0.288, 5.451, 20.702], [0.909, 0.673, 18.127], [5.6, 4.003, 22.539], [2.007, 0.29, 14.383], [9.1, 4.006, 22.542], [1.957, 6.773, 20.195], [1.901, 8.225, 18.475], [3.849, 1.235, 24.293], [0.348, 6.487, 24.304], [3.851, 10.367, 22.822], [7.367, 9.502, 16.187], [7.35, 6.486, 24.298], [2.101, 4.006, 22.537], [0.076, -0.019, 20.567], [7.299, 0.092, 20.688], [0.154, 7.892, 20.121], [3.883, 4.107, 18.975], [0.352, 3.676, 24.352], [3.772, 2.72, 20.569], [5.599, 7.782, 23.929], [0.349, 10.369, 22.823], [5.647, 1.359, 20.279], [7.348, 3.676, 24.354], [5.655, 2.948, 18.83], [0.349, 8.93, 24.352], [9.097, 1.282, 22.342], [3.842, 7.632, 19.721], [5.673, 2.036, 16.959], [2.104, 5.27, 18.85], [9.036, 8.152, 17.843], [9.004, 1.283, 20.222], [8.981, 6.79, 20.191], [9.099, 7.782, 23.93], [9.101, 6.533, 22.345], [3.851, 6.486, 24.301], [5.599, 2.53, 23.928], [5.597, 1.281, 22.342], [0.349, 1.236, 24.295], [10.569, 9.398, 18.644], [7.348, 8.927, 24.353], [7.33, 2.658, 20.651], [5.597, 6.529, 22.345], [8.378, 2.58, 13.92], [9.1, 2.531, 23.928], [2.099, 7.783, 23.933], [4.111, 0.106, 20.687], [9.091, 2.879, 18.92], [0.35, 5.121, 22.83], [5.601, 9.252, 22.537], [3.85, 5.12, 22.828], [7.35, 1.235, 24.3], [7.201, 9.356, 18.293], [7.35, 5.118, 22.827], [2.098, 6.533, 22.348], [2.1, 2.531, 23.925], [7.351, 10.369, 22.826], [3.849, 3.677, 24.353], [3.038, 9.102, 16.22], [6.134, 0.606, 18.367], [8.832, 10.536, 18.623], [4.766, 6.137, 15.22], [9.025, 5.411, 18.76], [3.894, 5.348, 20.718], [3.03, 2.251, 18.304], [10.56, 6.73, 15.112], [3.826, 4.492, 14.986], [7.402, 4.039, 19.225], [7.506, 6.893, 15.025], [1.202, 1.763, 16.615], [7.431, 2.693, 16.404], [2.371, 1.436, 20.055], [5.191, 0.584, 15.753], [3.627, 7.775, 17.598], [0.317, 9.285, 16.211], [2.269, 5.074, 15.77], [4.457, 3.725, 16.706], [7.344, 5.428, 20.737], [9.158, 8.674, 12.034], [1.655, 8.977, 14.916], [6.04, 7.083, 13.883], [5.282, 8.617, 17.829]]}, "run_times": ["melt and quench of 2 cells with the learned potential PET-MAD, 64 runs (168 atoms): 2,189 to 7,628 s each on 4 vCPUs (AMD EPYC, Intel Xeon).", "r²SCAN relaxation, 128 runs (168 atoms): 124 to 956 s each on 16 vCPUs (AMD EPYC, Intel Xeon).", "HSE06 single point, 3 runs (168 atoms): 392 to 545 s each on 16 vCPUs (AMD EPYC)."]}